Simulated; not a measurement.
{"formula": "RuO2", "space_group": "P4_2/mnm", "property": "dilute substitutional solute", "of": {"solute": "W"}, "method": {"name": "r²SCAN supercell, relaxed in a fixed cell and corrected for its strain", "program": "dft", "known_error": "In pure non-magnetic metals, plain r²SCAN missed 22 measured heats of solution by 0.13 eV on average and up to 0.5, 32 changes of volume by 0.6 Å³ and up to 3.8, with transition metals' the worst, and 18 bindings with a vacancy by 0.07 eV and up to 0.2, and all three heats at saturation were 0.3 to 0.7 eV too high; no compound was checked; no magnet was checked in this functional."}, "notes": ["One atom of W took the place of one of Ru or O in an antiferromagnetic supercell of 72 atoms that repeats every 9.3 Å, and the atoms were relaxed in the fixed cell. Each of two unlike sites was calculated.", "No site between the atoms was calculated. Each relaxation kept its starting symmetry, so a lower form with less would have been missed. Zero-point motion and the entropy of vibrations are left out.", "The remaining notes are on the crystal's structure and ground state.", "Without a U, r²SCAN can turn an insulating oxide or halide with moments into a metal.", "r²SCAN can give a metal moments that are too large, or that the real one lacks, and can choose the wrong order."], "caution": "The crystal's structure or ground state is in some doubt; see the notes after the results.", "values": {"replaces": "Ru", "heat_of_solution_from_its_element_eV": -5.09, "chemical_potential_of_the_replaced_atom_for_that_heat_from_its_element_eV": -1.38, "heat_of_solution_at_saturation_eV": 0.17, "change_of_volume_Å3_per_solute_atom": 3.5}, "structure": {"cell": {"a": 4.497, "c": 3.111}, "sites": [["Ru", "2a", 0, 0, 0], ["O", "4f", 0.3045, 0.3045, 0]], "relaxed_in": "r²SCAN", "starting_structure": "a measured one from the Crystallography Open Database"}, "ground_state": {"method": "r²SCAN", "program": "dft", "energy_above_hull_meV_per_atom": 0, "magnetic_order": "antiferromagnetic"}, "notes_on_the_results": {"notes": ["Its heat of solution on Ru is −5.09 eV, counted from bcc W (space group Im-3m), so dissolving it gives off heat. That is for the growth of the host that favours the solute most, with a chemical potential, counted from the element at 0 K, of −1.38 eV for Ru, in equilibrium with O₂ gas at 1000 K and 1 bar. It would be 0.88 eV on O, in the growth that favours each. At saturation the heat on Ru is 0.17 eV, with chemical potentials, counted from the elements at 0 K, of −3.88 eV for W and 0.00 eV for Ru, in equilibrium with elemental Ru and solid WO₃ from the Materials Project. The higher that is, the less dissolves.", "Relaxing moves the nearest atoms: 6 O by 0.05 Å inwards on average. By the cell's stress and the host's bulk modulus, each atom of W would swell the crystal by 3.5 Å³, or 34% of a mean atom's volume. The W has next to no moment.", "The remaining notes are on the crystal's structure and ground state.", "The ground state leaves out spin–orbit coupling, which is strong on Ru, and can change or remove the moments, and with them the order and any gap."]}, "run_times": {"this_property": ["Choice of a supercell: 2 s on 16 vCPUs (AMD EPYC).", "r²SCAN single point, 8 runs (spin-polarised): from 39 s (6 atoms, 2,520 k-points) to 7.8 min (72 atoms, 210 k-points) on 16 vCPUs, summing to 17 min.", "r²SCAN single point (72 atoms, 210 k-points, spin-polarised): 7.2 min on 32 vCPUs (AMD EPYC).", "r²SCAN relaxation in a fixed cell, 4 runs (72 atoms, 3×3×3 k-mesh, spin-polarised): from 89 s (5 steps) to 5.5 min (12 steps) on 16 vCPUs (AMD EPYC), summing to 12 min.", "Together these used 12 vCPU-hours.", "Its runs, timed or not, include those on the perfect crystal, but not any shared ones behind its elements' energies and its competing phases."]}}